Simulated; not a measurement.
{"formula": "Ba6Bi2PTe", "space_group": "P2_1/c", "property": "Bader charges", "method": {"name": "r²SCAN+rVV10, with Bader's analysis of the density", "program": "our DFT code", "known_error": "In our tests on over 100 crystals, our DFT code's and VASP's mean charges of an element differed by 0.01 e in the median, and by about 0.3 e at most, in perchlorates, where our DFT code's match a calculation with all the electrons."}, "notes": ["Sites are numbered by element in the order of the structure's list, and are given only where an element's atoms differ by 0.05 e or more.", "A Bader charge is not an oxidation state: in a salt it's usually smaller, and in an alloy it also counts how the atoms share the space.", "Our own script averages the atoms' charges, and gives any maximum of the density on a bond between two like atoms of a non-metal or metalloid to those atoms.", "Electrons between the atoms, as in an electride, count as an atom's unless the density has a maximum there.", "The values leave out spin–orbit coupling."], "caution": "The crystal's structure or ground state is in some doubt; see the notes after the results.", "structure": {"cell": {"a": 8.131, "b": 9.285, "c": 14.434, "beta": 123.93}, "sites": [["Ba", "4e", 0.0966, 0.0553, 0.2387], ["Ba", "4e", 0.2317, 0.7002, 0.0687], ["Ba", "4e", 0.3833, 0.1757, 0.0689], ["Bi", "4e", 0.2938, 0.0993, 0.748], ["P", "2a", 0, 0, 0], ["Te", "2d", 0.5, 0, 0.5]], "relaxed_in": "r²SCAN+rVV10", "starting_structure": "a calculated one from the Alexandria database"}, "values": {"mean_charges_e": {"Ba": 1.23, "Bi": -1.94, "P": -1.95, "Te": -1.53}, "charges_of_unlike_sites_e": {"Ba1": 1.19, "Ba2": 1.24, "Ba3": 1.24}, "mean_basin_volumes_Å3": {"Ba": 35.4, "Bi": 70.2, "P": 43.6, "Te": 55.9}}, "ground_state": {"method": "r²SCAN+rVV10", "program": "our DFT code", "energy_above_hull_meV_per_atom": 86, "magnetic_order": "ferromagnetic", "kind_of_order_is_decided_in_this_method": false}, "notes_on_the_results": {"notes": ["The remaining notes are on the crystal's structure and ground state.", "DFT often gives a metal weak moments that the real one lacks, so this one's may not be real."]}, "run_times": {"this_property": ["Our DFT code, r²SCAN+rVV10 single point with Bader charges (20 atoms, 96 k-points, spin-polarised): 4.2 min on 16 vCPUs (Intel Xeon)."]}}